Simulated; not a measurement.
{"step": "AlH(CH3)* → AlH* + CH3*", "face": "γ-TiAl(110)", "about": "Part of a network of reactions for the thermal atomic layer deposition of TiAl on itself. The slab was cut from the crystal at rev-vdW-DF2's lattice (a = 2.808, c = 4.064 Å), and is 8.4 Å thick, with its lowest 57% of atoms held and Al outermost. Its indices are those of the usual four-atom cell, whose a is √2 times that one. In rev-vdW-DF2 it had the lowest surface energy, by only 1 to 3%, of 8 endings of 5 low-index faces that aren't polar, each in its smallest cell, at chemical potentials midway between those of the film's equilibria with its two neighbouring solids. In rev-vdW-DF2's tests of this slab with Cl, CO and an adatom, a finer k-mesh than the energies' moved an energy of adsorption by up to 0.02 eV (1.3%), a wider cell (where the site was the same) by 0.02 eV (1.4%), and more held layers by 0.09 eV (6.0%), where the percentages are of those energies' mean size. The film is taken to be this form of the crystal, though it may grow in another, or be amorphous. The clean slab has no moment in rev-vdW-DF2, but r²SCAN+rVV10 has a magnetic state that is 5 meV an atom lower, which isn't used.", "method": "Plane-wave PAW DFT in our DFT code. rev-vdW-DF2 made the structures and vibrations, from starts that learned potentials proposed, and r²SCAN+rVV10, optB88-vdW and RPBE are single points on those structures. optB88-vdW is close kin to rev-vdW-DF2, so their agreement shows little, and RPBE has no dispersion, so it binds large fragments too weakly. A star marks what is adsorbed. Each fragment is alone in its cell on a clean face, where a film that grows is crowded and rough. Energies are electronic, with no zero-point energy unless they say so. The slab is Al48Ti36, with its lowest 48 atoms held, in a cell of 1.37 nm² by 25 Å, with a dipole correction. Its k-mesh is 2×2 shifted for structures and 3×3 for energies, which are extrapolated from a Gaussian smearing of 0.2 eV. Each energy had a search for lower electronic states. rev-vdW-DF2's also tested for a magnet, and the other methods have spin only where it found one. Wavenumbers are with the slab held still, so by the reduced mass the stretch of a bond to one of its atoms is too low, by up to about half where that atom is much the lighter. Reactants and products are each at their lowest found, and apart, from runs that aren't among those timed here. Atoms count as bonded within 1.22 times the sum of their covalent radii plus 0.1 Å, and hollows of different stacking aren't told apart.", "search": "The learned potential PET-MAD began 18 scans and 40 guesses with the bonds half made, and refined the lowest, which it also tried at 24 other places. Another learned potential climbed from 32 copies of the lowest tops. DFT tried 2 of the lowest paths, and a lower one may exist. Moves between sites and conformers are taken to be faster than the step. One calculator jumped between all these structures, which is the likely cause of any warning on its trajectory's energy.", "known_errors": ["Against 15 barriers of small molecules on Ru, Rh, Ir and NiAl, derived from measurements (three are those of functionals that match molecular beams, one of them RPBE), the mean absolute error was 0.41 eV (46% of the mean size) in rev-vdW-DF2, 0.50 (55%) in r²SCAN+rVV10, 0.35 (39%) in optB88-vdW and 0.16 (18%) in RPBE. On average rev-vdW-DF2 put the 7 from the gas 0.56 eV (77%) too low, the 5 splittings on the surface 0.29 eV (31%) too low and the 3 recombinations 0.28 eV (22%) too high. In rev-vdW-DF2, 29 differences between them of over 0.2 eV (0.87 on average) were 58% off, and 86% had the right sign. So rev-vdW-DF2 missed our pass mark (0.2 eV and 25%, with differences under 50% off and 85% right in sign). RPBE met it. Trends between faces are barely tested. No measured case had a halogen, a precursor or a large ligand, or was on Mo or a silicide.", "In all 26 whole reactions that were checked against tabulated enthalpies (of metal halides, carbonyls and RuO₄), all four methods put the way from the gaseous precursor to the film too far uphill, by a mean 1.6 to 1.9 eV a molecule (47% to 57% of the mean size). Their spread doesn't show this error, and how it's shared among the steps is unknown.", "A random 162 steps were searched again on PET-MAD alone, about three times as hard and from another seed. In rev-vdW-DF2 its top was over 0.1 eV lower (about 14% of a typical barrier) in 24, and that much higher in 11. Only 10 of the lower ones were converged saddles that lead to the products, and those were at most 0.5 eV lower.", "As a test of the program alone, VASP made r²SCAN+rVV10 single points on the same structures for 1099 steps of smaller fragments without spin. Its barriers differed from our DFT code's by a mean 0.004 eV (0.6% of their mean size), and by at most 0.03."], "outcome": "In DFT a rough band between a minimum of the reactants and one of the products showed no saddle above both, so the top is the highest minimum on it.", "top_above_the_reactants_eV": {"rev-vdW-DF2": 0.47, "r²SCAN+rVV10": 0.49, "optB88-vdW": 0.48, "RPBE": 0.55, "range": "0.08 eV, 16% of their mean size (0.02 eV without RPBE)"}, "reaction_energy_eV": {"rev-vdW-DF2": 0.4, "r²SCAN+rVV10": 0.49, "optB88-vdW": 0.38, "RPBE": 0.42, "range": "0.11 eV, 26% of their mean size (0.11 eV without RPBE)", "signs": "agree"}, "rates": {"about": "By transition-state theory, at kT/h over the highest in free energy of the top and the two sides, with no tunnelling, diffusion or count of equivalent paths. Where two fragments meet, a constant is per site, and is to be multiplied by both coverages. The adsorbate's atoms vibrate harmonically on a rigid slab, with imaginary modes and those under 50 cm⁻¹ raised to that, which understates the entropy of what is loosely bound.", "°C": [200, 300, 400], "forward": {"rev-vdW-DF2_zero_point_change_to_the_top_eV": -0.02, "rev-vdW-DF2_prefactor_over_the_top_at_300_°C_per_s": "1.1e+13", "log10_rate_constant_per_s": {"rev-vdW-DF2": [8.2, 9.1, 9.8], "r²SCAN+rVV10": [7.9, 8.9, 9.6], "optB88-vdW": [8.1, 9.0, 9.7], "RPBE": [7.3, 8.4, 9.2], "range": [0.9, 0.7, 0.6], "range_without_RPBE": [0.3, 0.2, 0.2]}}, "backward": {"rev-vdW-DF2_zero_point_change_to_the_top_eV": 0.01, "rev-vdW-DF2_prefactor_over_the_top_at_300_°C_per_s": "2.4e+12", "log10_rate_constant_per_s": {"rev-vdW-DF2": [11.5, 11.7, 11.9], "r²SCAN+rVV10": [12.1, 12.2, 12.3], "optB88-vdW": [11.2, 11.4, 11.6], "RPBE": [10.8, 11.1, 11.3], "range": [1.3, 1.1, 1.0], "range_without_RPBE": [0.9, 0.8, 0.7]}}}, "in_rev-vdW-DF2": {"apart": {"AlH(CH3)*": "Al to 4 Al and 1 Ti; H to 1 Al", "AlH*": "Al to 4 Al and 1 Ti", "CH3*": "C to 1 Al"}, "along_the_path": {"before": {"eV_against_the_top_on_the_structures_mesh": 0.0, "parting_Al1–C2_Å": 2.35, "bonded": "Al to 4 Al and 1 Ti; C to 1 Al"}, "top": {"eV_against_the_top_on_the_structures_mesh": 0.0, "parting_Al1–C2_Å": 2.35, "bonded": "Al to 4 Al and 1 Ti; C to 1 Al"}, "after": {"eV_against_the_top_on_the_structures_mesh": -0.09, "parting_Al1–C2_Å": 3.29, "bonded": "Al to 4 Al and 1 Ti; C to 1 Al"}}, "at_the_top": {"bonds_to_the_slab_Å": {"Al1–Al(s)": [2.59, 2.85, 2.9, 3.13], "Al1–Ti(s)": [2.63], "C2–Al(s)": [2.13]}, "own_bonds_Å": {"Al1–C2": 2.35, "C2–H3": 1.1, "C2–H4": 1.11, "C2–H5": 1.1, "Al1–H6": 1.6}, "bader_charge_e": -0.71, "bader_charges_e": {"Al1": 0.81, "C2": -0.86, "H3": 0.01, "H4": 0.02, "H5": 0.01, "H6": -0.7}, "work_function_eV": {"clean": 4.29, "with_it": 4.32}, "d_band_centre_of_the_bonded_atoms_when_clean_eV": 1.13, "largest_move_of_a_slab_atom_Å": 0.3, "wavenumbers_cm-1": "77 104 113 175 189 269 378 380 524 630 635 1185 1382 1385 1821 2899 2960 2998", "structure_Å": "Al1 0.00 0.00 1.30; C2 -1.82 1.07 2.32; H3 -1.12 1.74 2.84; H4 -2.80 1.59 2.35; H5 -1.97 0.16 2.93; H6 0.61 -0.31 2.74; Ti(s) 0.15 -0.33 -1.31; Al(s) 2.26 -1.72 -0.03; Al(s) -1.91 -1.74 -0.03; Al(s) 2.30 1.06 -0.01; Al(s) -2.07 1.09 0.20"}}, "notes": ["Another path has a saddle in rev-vdW-DF2, at +0.46 eV from this top."], "run_times": ["a search for a fragment's poses with the learned potential PET-MAD (90 atoms): 249 s on 16 vCPUs (Intel Xeon).", "a search for a step's saddles with the learned potential PET-MAD (90 atoms): 1,951 s on 16 vCPUs (Intel Xeon).", "rev-vdW-DF2 search for a saddle and its ends in our DFT code, with the learned potential PET-MAD choosing the steps, 2 runs (90 atoms): 768 to 2,859 s each on 16 vCPUs (Intel Xeon).", "rev-vdW-DF2 relaxation of a slab in our DFT code (84 atoms): 24 s on 16 vCPUs (AMD EPYC).", "rev-vdW-DF2 single point on a slab in our DFT code, with a search for lower electronic states, 3 runs (84 to 90 atoms): 22 to 314 s each on 16 vCPUs (AMD EPYC).", "r²SCAN+rVV10 single point on a slab in our DFT code, with a search for lower electronic states, 2 runs (84 to 90 atoms): 85 to 389 s each on 16 vCPUs (AMD EPYC, Intel Xeon).", "optB88-vdW single point on a slab in our DFT code, with a search for lower electronic states, 2 runs (84 to 90 atoms): 35 to 53 s each on 16 vCPUs (AMD EPYC).", "RPBE single point on a slab in our DFT code, with a search for lower electronic states, 2 runs (84 to 90 atoms): 26 to 54 s each on 16 vCPUs (AMD EPYC).", "searches for saddles and their ends with a learned potential, and not DFT (90 atoms): 32 s on one shared H100.", "rev-vdW-DF2 force constants of an adsorbate by finite differences in our DFT code (90 atoms): 502 s on 16 vCPUs (AMD EPYC)."]}